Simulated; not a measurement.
{"formula": "Na3MoO4Cl", "space_group": "P4/nmm", "property": "relaxed structure and ground state", "method": {"name": "MS2", "program": "VASP 6.6.1", "in_general": "The crystal is relaxed with density functional theory in VASP, a plane-wave PAW code, using MS2, a meta-GGA functional, with spin. DFT starts from a learned potential's guess (PET-MAD or PET-OMat) where that lies near the starting structure, and from the starting structure too where the guess goes far. A few collinear magnetic orders are tried wherever a moment survives, and the relaxation keeps the starting symmetry unless such an order lowers it. All this is at 0 K, for perfectly ordered crystals, without zero-point energy, spin–orbit coupling, a Hubbard U or long-range dispersion forces. VASP gives the energies, forces and stresses, and our own optimiser moves the atoms and the cell, with the stress corrected for the finite cutoff. In our tests, runs on one structure settled in states up to 0.17 eV per atom apart, and volumes were up to 8% too small."}, "structure": {"origin_choice": 2, "cell": {"a": 7.455, "c": 5.301}, "sites": [["Na", "2c", 0.25, 0.25, 0.3578], ["Na", "4d", 0, 0, 0], ["Mo", "2b", 0.75, 0.25, 0.5], ["O", "8i", 0.25, 0.5601, 0.2991], ["Cl", "2c", 0.25, 0.25, 0.8434]], "relaxed_in": "MS2", "starting_structure": "a measured one from the Crystallography Open Database", "before_relaxation": {"space_group": "P4/nmm", "origin_choice": 2, "cell": {"a": 7.494, "c": 5.341}, "sites": [["Na", "2c", 0.25, 0.25, 0.3642], ["Na", "4d", 0, 0, 0], ["Mo", "2b", 0.75, 0.25, 0.5], ["O", "8i", 0.25, 0.5616, 0.3025], ["Cl", "2c", 0.25, 0.25, 0.8478]]}}, "values": {"volume_Å3_per_atom": 16.37, "density_g_per_cm3": 2.98, "formation_energy_eV_per_atom": -2.06, "band_gap_eV": 4.65, "least_direct_gap_eV": 4.68, "magnetic_order": "none"}, "measured": ["Measured at an unlisted temperature: a = 7.494 Å and c = 5.341 Å (Han et al., Journal of Solid State Chemistry, 2016; COD 1561543). The relaxed volume is 1.8% smaller. In the measured cell, the relaxed fractional coordinates put every atom within 0.04 Å of its measured place."], "notes_on_the_results": {"notes": ["Relaxed Na₃MoO₄Cl: space group P4/nmm, 18 atoms in the primitive cell, 16.37 Å³ per atom, 2.98 g/cm³", "Neighbours: Na1 has 4 O at 2.33 Å and 2 Cl at 2.57 and 2.73 Å [NaO₄Cl₂ octahedron, angles 82 to 98°]. Na2 has 4 O at 2.49 Å and 2 Cl at 2.76 Å [NaO₄Cl₂ octahedron, angles 79 to 101°]. Mo has 4 O at 1.77 Å [MoO₄ tetrahedron]. O has 1 Mo at 1.77 Å and 3 Na (1 at 2.33 and 2 at 2.49 Å). Cl has 6 Na (1 at 2.57, 1 at 2.73 and 4 at 2.76 Å). The shortest Na–Na distance is 3.25 Å and Na–Mo 3.74 Å.", "Formation energy: −2.060 eV per atom, from bcc Na (space group Im-3m), bcc Mo (space group Im-3m), O₂ molecules and Cl₂ molecules.", "Magnetism: no moments survive from a start with parallel spins.", "Band gap (MS2): 4.65 eV, indirect, from Z to Γ. The least direct gap is 4.68 eV, at Γ."]}, "run_times": {"this_calculation": ["VASP, MS2 single point, 2 runs (18 atoms): 3.6 min (16 k-points, spin-polarised, light settings) and 5.9 min (72 k-points) on 4 vCPUs (Intel Xeon).", "The learned potential PET-OMat, finite-difference Hessian to precondition DFT's relaxation (18 atoms): 10 s on 4 vCPUs (AMD EPYC).", "VASP, MS2 relaxation (18 atoms, 16 k-points, 4 steps): 5.4 min on 16 vCPUs (AMD EPYC).", "VASP, MS2 single point with band energies (18 atoms, 45 k-points, bands at 66 k-points): 6.3 min on 16 vCPUs (AMD EPYC).", "Together these used 3.8 vCPU-hours."]}}